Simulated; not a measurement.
{"formula": "Rb2PbCuF6", "space_group": "I4/m", "property": "relaxed structure and formation energy", "method": {"name": "r²SCAN", "program": "dft", "known_error": "On oxides and halides in our tests, it missed measured formation enthalpies by 0.07 eV per atom and volumes by 1% on average. Its competing phases and elements may have used any of our builds. Put on one zero, their energies agreed within 0.13 meV per atom in nine of ten, but about one magnetic run in fifty ended in another state."}, "notes": ["A learned potential took the relaxation's first steps, and DFT finished it. No distortion of lower symmetry was looked for, except any that an order of spins or orbitals brings, so the crystal may be unstable against one.", "The values with spin–orbit coupling rest on a further run, with no atom moved and the spins started along c. All the others leave it out. In our tests on four compounds of Pb, formation energies lay 0.12 eV per atom below measured enthalpies on average without the coupling, and 0.03 below with it.", "The hull is built from a list of measured and predicted phases of these elements, in the same method. Most of those were relaxed by a learned potential and then loosely by DFT, which in a few left the potential's cell as it was.", "In our tests the cohesive energies of 22 transition metals missed by 0.4 eV per atom on average, and a compound carries its elements' errors in proportion.", "Without spin–orbit coupling, which lowers free atoms of Tl, Pb, Bi and Po, the cohesive energy is too high.", "A label such as F1 counts that element's sites, in the structure's order.", "The formation energy is relative to bcc Rb, fcc Pb, fcc Cu and F₂ molecules.", "Our list of phases has no other structure of this formula, so none was compared.", "Its gap is called direct or indirect in the zone of the magnetic cell, which is twice as large as the crystal's primitive cell and folds its bands.", "r²SCAN can choose the wrong magnetic order, or give one to a crystal that really has none."], "caution": "Some of these results are doubtful; see the notes after them.", "structure": {"cell": {"a": 6.033, "c": 9.469}, "sites": [["Rb", "4d", 0, 0.5, 0.25], ["Pb", "2a", 0, 0, 0], ["Cu", "2b", 0, 0, 0.5], ["F", "4e", 0, 0, 0.2525], ["F", "8h", 0.231, 0.3294, 0]], "relaxed_in": "r²SCAN", "before_relaxation": {"source": "a calculated one from the Open Quantum Materials Database", "space_group": "I4/m", "cell": {"a": 6.084, "c": 8.791}, "sites": [["Rb", "4d", 0, 0.5, 0.25], ["Pb", "2a", 0, 0, 0], ["Cu", "2b", 0, 0, 0.5], ["F", "4e", 0, 0, 0.2663], ["F", "8h", 0.2314, 0.306, 0]]}}, "values": {"formation_energy_eV_per_atom": -2.511, "energy_above_hull_meV_per_atom": 39, "cohesive_energy_eV_per_atom": 3.86, "band_gap_eV": 1.18, "gap_is_direct": true, "least_direct_gap_eV": 1.18, "density_g_per_cm3": 5.35, "volume_Å3_per_atom": 17.23, "magnetic_order": "antiferromagnetic", "kind_of_order_is_decided_in_this_method": true, "net_moment_μB_per_formula_unit": 0.0, "formation_energy_with_spin_orbit_eV_per_atom": -2.476, "band_gap_with_spin_orbit_eV": 1.15, "dimensions_of_bonding": 3, "is_polar": false, "nearest_neighbours_Å": {"Cu–F": 1.92, "Pb–F": 2.39, "Rb–F": 2.93}, "neighbours": {"Rb": "12 F (4 at 2.93, 4 at 3.02 and 4 at 3.49 Å) [distorted RbF₁₂ cuboctahedron]", "Pb": "6 F (2 at 2.39 and 4 at 2.43 Å) [PbF₆ octahedron]", "Cu": "6 F (4 at 1.92 and 2 at 2.34 Å) [CuF₆ octahedron, uneven bonds]", "F1": "1 Cu at 2.34 Å, 1 Pb at 2.39 Å (Cu–F–Pb 180°) and 4 Rb at 3.02 Å", "F2": "1 Cu at 1.92 Å, 1 Pb at 2.43 Å (Cu–F–Pb 157°) and 4 Rb (2 at 2.93 and 2 at 3.49 Å)"}, "shortest_distances_of_other_pairs_Å": {"Rb–Pb": 3.83, "Rb–Cu": 3.83}, "lowest_mixture_of_other_formulas": [{"formula": "Rb2CuF4", "space_group": "Cmce", "share_of_atoms": 0.7, "formation_energy_eV_per_atom": -2.547, "structure_is_by_analogy": true}, {"formula": "PbF2", "space_group": "Fm-3m", "share_of_atoms": 0.3, "formation_energy_eV_per_atom": -2.557, "structure_is_from": "the Materials Project"}], "energy_above_that_mixture_meV_per_atom": 39}, "notes_on_the_results": {"notes": ["Through its 6 F, Pb shares corners with 6 Cu. Through its 6 F, Cu shares corners with 6 Pb. That count leaves out Rb.", "Without a U, the gap in r²SCAN of a compound with moments on an open d shell can be several times too narrow."]}, "run_times": {"relaxation_and_ground_state": ["The learned potential PET-MAD, first guess at the structure, which DFT may not use (10 atoms): 10 s on 4 vCPUs (AMD EPYC).", "r²SCAN single point, 10 runs: from 5 s (10 atoms, 4×4×4 k-mesh, light settings) to 21 s (20 atoms, 32 k-points, spin-polarised, light settings) on 4 vCPUs (Intel Xeon), summing to 2.0 min.", "r²SCAN single point, 4 runs (20 atoms, spin-polarised): from 4 s (32 k-points, light settings) to 10 s (108 k-points) on 16 vCPUs, summing to 28 s.", "r²SCAN relaxation (10 atoms, 5×5×5 k-mesh, spin-polarised, 7 steps): 6 s on 16 vCPUs (AMD EPYC).", "r²SCAN single point with band energies, 3 runs (20 atoms, spin-polarised): from 13 s (24 k-points, bands at 13 k-points) to 21 s (108 k-points, bands at 41 k-points) on 16 vCPUs, summing to 54 s.", "r²SCAN+SOC single point with band energies (20 atoms, 24 k-points, bands at 13 k-points): 29 s on 16 vCPUs (Intel Xeon).", "Together these used 40 vCPU-minutes."]}}